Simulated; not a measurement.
{"formula": "LaPtGe", "space_group": "P-6m2", "property": "orbital make-up of the electronic states", "method": {"name": "r²SCAN, with Löwdin's projections of the states", "program": "our DFT code", "known_error": "In our tests on 61 crystals, our DFT code and VASP agreed within 0.05 eV on a centre and 1 point on a share nine times in ten, but another choice of orbitals often changes a share by 10 to 60% of itself, and typically moves a centre by 0.1 eV, or by 0.3 for an early metal's d and 0.7 for a metal's p."}, "notes": ["Our DFT code projects the states on free atoms' orbitals, made orthogonal by Löwdin's method, and our own script averages over energy, so counts and shares are approximate.", "A shell's centre is the mean energy of the middle 80% of its filled states, over all its element's atoms, and its marks are the means around their 10% and 90% points. Its count includes its share of the bonds, so a formally empty shell has one too.", "Energies are from the Fermi level, and states are counted down to −12 eV, or −17 for La 5d, Ge 4s and Ge 4p. A shell may have gaps between its marks, so its centre is a mean and needn't be a level. Weight in a distant band can pull a mark far out, and the centre too.", "Densities of states are of both spins, and are converged to about 5%, except beside narrow peaks and in dips. Those at the Fermi level are averaged over about 0.1 eV, so beside a steep edge they take in its tail.", "The rest of the states lies in shells that aren't named, such as most elements' outer s, or in no orbital, as between the atoms. Most metals' empty p shells aren't projected on, so their neighbours' counts and shares take in part of that weight.", "The d shell of La is wide enough to take in part of the neighbours' states, so its weight in the filled states and at the Fermi level can be too high.", "The f shell of La is empty in the free atom, so its count is mixed in from other states, and its weight in the filled states and at the Fermi level depends much on the projection.", "These states are calculated without spin–orbit coupling, which would split Pt 5d."], "caution": "The crystal's structure or ground state is in some doubt; see the notes after the results.", "values": {"filled_shells": {"La 5d": {"electrons_per_atom": 2.0, "centre_eV": -2.63, "lower_mark_eV": -7.3, "upper_mark_eV": -0.3}, "La 4f": {"electrons_per_atom": 0.2, "centre_eV": -1.72, "lower_mark_eV": -4.6, "upper_mark_eV": -0.2}, "Pt 5d": {"electrons_per_atom": 9.0, "centre_eV": -3.43, "lower_mark_eV": -4.7, "upper_mark_eV": -1.9}, "Ge 4s": {"electrons_per_atom": 1.4, "centre_eV": -8.67, "lower_mark_eV": -9.5, "upper_mark_eV": -3.5}, "Ge 4p": {"electrons_per_atom": 3.0, "centre_eV": -2.65, "lower_mark_eV": -5.1, "upper_mark_eV": -0.3}}, "states_at_the_fermi_level_per_eV_per_atom": 0.69, "mean_states_per_eV_per_atom_in_ranges_from_the_fermi_level": {"−1.5 to 0 eV": 0.67, "−0.3 to 0 eV": 0.84, "0 to 0.3 eV": 0.66, "0 to 1.5 eV": 0.54}, "shares_at_the_fermi_level_percent": {"Ge 4p": 40, "La 5d": 29, "Pt 5d": 18, "La 4f": 5, "Ge 4s": 1, "the rest": 7}, "states_at_the_fermi_level_per_eV_per_atom_of_its_element": {"La 5d": 0.61, "La 4f": 0.1, "Pt 5d": 0.37, "Ge 4s": 0.024, "Ge 4p": 0.82}}, "structure": {"cell": {"a": 4.346, "c": 12.635}, "sites": [["La", "1a", 0, 0, 0], ["La", "2g", 0, 0, 0.3336], ["Pt", "1d", "1/3", "2/3", 0.5], ["Pt", "2i", "2/3", "1/3", 0.1719], ["Ge", "1f", "2/3", "1/3", 0.5], ["Ge", "2h", "1/3", "2/3", 0.1597]], "relaxed_in": "r²SCAN", "starting_structure": "a calculated one from the Alexandria database"}, "ground_state": {"method": "r²SCAN", "program": "our DFT code", "energy_above_hull_meV_per_atom": 27, "magnetic_order": "none"}, "notes_on_the_results": {"notes": ["Within 1.5 eV of the Fermi level the density of states, per eV and atom and averaged over about 0.1 eV, is highest (0.91) at −0.20 eV. It stays above half of that from −1.48 to +0.33 eV. Within 1.5 eV of the Fermi level it is lowest (0.42) at +0.40 eV.", "The remaining notes are on the crystal's structure and ground state.", "The crystal lies 27 meV per atom above another structure of this formula, one from the Materials Project in space group I4_1md."]}, "run_times": {"this_property": ["Our DFT code, r²SCAN single point with density of states (9 atoms, 300 k-points, 1,944-point k-mesh for the density of states): 50 s on 16 vCPUs (Intel Xeon)."]}}